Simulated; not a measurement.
{"formula": "K2MoO2S2", "space_group": "C2/c", "property": "relaxed structure and formation energy", "method": {"name": "r²SCAN+rVV10", "program": "dft", "known_error": "On compounds with a large volume per atom in our tests, it missed measured formation enthalpies by 0.06 eV per atom and volumes by 1.7% on average. Its competing phases and elements may have used one too. Put on one zero, their energies agreed within 0.13 meV per atom in nine of ten, but about one magnetic run in fifty ended in another state."}, "notes": ["A learned potential took the relaxation's first steps, and DFT finished it. No distortion of lower symmetry was looked for, except any that an order of spins or orbitals brings, so the crystal may be unstable against one.", "The hull is built from a list of measured and predicted phases of these elements, in the same method. Most of those were relaxed by a learned potential and then loosely by DFT, which in a few left the potential's cell as it was.", "In our tests the cohesive energies of 22 transition metals missed by 0.4 eV per atom on average, and a compound carries its elements' errors in proportion.", "The formation energy is relative to bcc K, bcc Mo, O₂ molecules and orthorhombic S₈.", "The gap in r²SCAN+rVV10 is typically 20 to 30% too narrow, by our tests."], "structure": {"cell": {"a": 10.937, "b": 7.058, "c": 9.467, "beta": 120.68}, "sites": [["K", "8f", 0.2066, 0.0541, 0.3345], ["Mo", "4e", 0, 0.5731, 0.25], ["O", "8f", 0.1537, 0.4344, 0.3295], ["S", "8f", 0.0168, 0.24, 0.9475]], "relaxed_in": "r²SCAN+rVV10", "before_relaxation": {"source": "a calculated one from the Materials Project", "space_group": "C2/c", "cell": {"a": 11.545, "b": 7.171, "c": 10.052, "beta": 122.58}, "sites": [["K", "8f", 0.2145, 0.054, 0.3345], ["Mo", "4e", 0, 0.5748, 0.25], ["O", "8f", 0.151, 0.4339, 0.3316], ["S", "8f", 0.0158, 0.2411, 0.9386]]}}, "values": {"formation_energy_eV_per_atom": -1.715, "energy_above_hull_meV_per_atom": 0, "cohesive_energy_eV_per_atom": 4.53, "band_gap_eV": 2.19, "gap_is_direct": false, "least_direct_gap_eV": 2.45, "density_g_per_cm3": 2.86, "volume_Å3_per_atom": 22.45, "magnetic_order": "none", "dimensions_of_bonding": 3, "is_polar": false, "nearest_neighbours_Å": {"Mo–O": 1.75, "Mo–S": 2.22, "K–O": 2.74}, "neighbours": {"K": "3 O (2 at 2.74 and 1 at 2.81 Å) and 5 S at 3.28 to 3.47 Å [1 more S at 4.14 Å]", "Mo": "2 O at 1.75 Å (112° apart) and 2 S at 2.22 Å [MoO₂S₂ tetrahedron]", "O": "1 Mo at 1.75 Å and 3 K (2 at 2.74 and 1 at 2.81 Å)", "S": "1 Mo at 2.22 Å and 5 K at 3.28 to 3.47 Å"}, "shortest_distances_of_other_pairs_Å": {"K–Mo": 3.68, "K–K": 3.92}, "lowest_mixture_of_other_formulas": [{"formula": "K2MoO3S", "space_group": "C2/m", "share_of_atoms": 0.667, "formation_energy_eV_per_atom": -2.012, "structure_is_from": "the Materials Project"}, {"formula": "K2MoS4", "space_group": "Pnma", "share_of_atoms": 0.333, "formation_energy_eV_per_atom": -1.107, "structure_is_from": "the Materials Project"}], "energy_above_that_mixture_meV_per_atom": -5}, "notes_on_the_results": {"notes": ["Another structure of this formula, one from the Materials Project in space group P2_1/c, lies 6 meV per atom above the crystal.", "No moments survive from a start with parallel spins.", "The band gap is indirect, from the zone-boundary point k = (1, 0, 0) to a point near k = (0, 0.52, 0). The least direct gap lies at a point near k = (0, 0.78, 0). Here k is in the reciprocal axes of the conventional cell."]}, "run_times": {"relaxation_and_ground_state": ["r²SCAN+rVV10 single point (14 atoms, 36 k-points, spin-polarised): 20 s on 4 vCPUs (AMD EPYC).", "r²SCAN+rVV10 single point (14 atoms, 144 k-points): 9 s on 16 vCPUs (AMD EPYC).", "r²SCAN+rVV10 relaxation (14 atoms, 36 k-points, 6 steps): 12 s on 16 vCPUs (AMD EPYC).", "r²SCAN+rVV10 single point with band energies, 3 runs (14 atoms, 45 k-points): from 7 s (bands at 19 k-points) to 11 s (bands at 97 k-points) on 16 vCPUs (AMD EPYC), summing to 28 s.", "Together these used 14 vCPU-minutes."]}}